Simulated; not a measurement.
{"formula": "Sc3Rh4Zn", "space_group": "R-3m", "property": "surface energy and work function", "of": {"face": "(1 0 -1 1)", "termination": "half a plane of Zn, with Rh at 0.47 Å beneath it as cut"}, "method": {"name": "r²SCAN on a slab", "program": "dft", "known_error": "In our r²SCAN tests, work functions were 0.2 eV too low on average and up to 0.7 (37 faces of 16 crystals), and five elements' mean surface energies within 21% of measurement; compounds' are untested."}, "notes": ["The surface stress is rough: in our test on one face of a metal, it went from 0.8 to 1.9 N/m with the mesh and the thickness.", "The cut leaves half of one plane on each side, and a face that ends in a whole plane can have very different values.", "The cut breaks 24.3 Sc–Rh (2.69 to 2.77 Å), 12.2 Rh–Rh (3.13 to 3.17 Å), 12.2 Rh–Zn (2.71 to 2.74 Å), 9.1 Sc–Zn (3.08 Å) and 6.1 Sc–Sc (3.22 Å) bonds per nm², for the two new faces together.", "The slab is bare and stoichiometric. A learned potential (PET-OMat) chose its cut and starting positions, from which r²SCAN relaxed it. A reconstruction may have been missed, and no other thickness was tried."], "values": {"surface_energy_J_per_m2": 2.01, "work_function_eV": 3.79, "tensile_surface_stress_averaged_over_directions_N_per_m": 1.5, "outer_atoms_move_out_from_slab_middle_A": {"Zn": -0.21}}, "structure": {"cell": {"a": 4.459, "c": 21.781}, "sites": [["Sc", "3a", 0, 0, 0], ["Sc", "6c", 0, 0, 0.2443], ["Rh", "6c", 0, 0, 0.1241], ["Rh", "6c", 0, 0, 0.3758], ["Zn", "3b", 0, 0, 0.5]], "relaxed_in": "r²SCAN", "starting_structure": "a calculated one from the Alexandria database", "slab": {"atoms": 48, "thickness_A": 11.4, "surface_cell": {"a": 4.46, "b": 14.75, "gamma": 90.0}}}, "ground_state": {"method": "r²SCAN", "program": "dft", "energy_above_hull_meV_per_atom": 5, "magnetic_order": "none"}, "notes_on_the_results": {"notes": ["Another cut of this face gives 2.02 J/m², as the mean of its two sides."]}, "run_times": {"this_property": ["The learned potential PET-OMat, first guess at the structure, which DFT may not use (8 atoms): 7 s on 4 vCPUs (AMD EPYC).", "The learned potential PET-OMat, screening and relaxations of candidate slabs, 3 runs (at most 112 atoms): from 38 s (1 face) to 1.9 min (15 faces) on 16 vCPUs, summing to 3.3 min.", "r²SCAN relaxation in a fixed cell, 5 runs (cell with vacuum): from 15 s (16 atoms, 81 k-points, 5 steps) to 89 s (24 atoms, 45 k-points, 4 steps) on 16 vCPUs, summing to 3.8 min.", "r²SCAN single point, 9 runs: from 10 s (16 atoms, 169 k-points, cell with vacuum) to 2.4 min (24 atoms, 104 k-points, cell with vacuum) on 16 vCPUs, summing to 7.7 min.", "r²SCAN single point (8 atoms, 1,521 k-points): 1.8 min on 4 vCPUs (Intel Xeon).", "Together these used 4.1 vCPU-hours.", "These runs were for 5 cuts of its faces together."]}}